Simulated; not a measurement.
{"formula": "Cd4Te3Se", "space_group": "P-43m", "property": "point defect", "of": {"defect": "Li on Cd's site"}, "method": {"name": "r²SCAN+rVV10 supercell at one k-point, searched from several starting structures in PBEsol, corrected for its size, and set against HSE06's band edges", "program": "VASP 6.6.1, with our DFT code for the band edges and the permittivity, and pydefect 0.10.1 for the correction", "known_error": "Twenty-four acceptors' levels were 0.26 eV from measured ones on average, and mostly too deep; formation energies were 0.5 eV off for Schottky and Frenkel pairs, nearly all in halides, and a like calculation of neutral oxygen vacancies was 0.8 eV off."}, "notes": ["Charges from +1 to −1 were calculated, in a supercell of 48 atoms whose images lie 11.1 Å apart. There, at one mean-value k-point, away from Γ, VASP relaxed six defect structures with PBEsol, and then, with r²SCAN+rVV10, the best at each charge that the defect held. A relaxation stops, often at its first step in the second functional, once it is predicted to gain under 4 meV more in the first or 8 meV in the second, and that gain is counted. One that runs out of steps may have up to 50 meV left. The size correction (after Kumagai and Oba) uses a static permittivity of 10.5.", "Only the nearest neighbours are listed, so longer bonds may be left out.", "The remaining notes are on the crystal's structure and ground state.", "Without spin–orbit coupling, a narrow gap in r²SCAN+rVV10 of a compound of Sb, Te, Hg or Tl can be too wide as well as too narrow.", "With spin–orbit coupling a gap in r²SCAN+rVV10 is usually too narrow, so it needn't be nearer the real one than the gap without."], "caution": "Some of these results are doubtful; see the notes after them.", "values": {"host_band_gap_eV": 1.44, "stable_charges": [0, -1], "transition_levels": [{"charges": "0/-1", "above_valence_band_eV": 0.08, "below_conduction_band_eV": 1.36, "kind": "shallow acceptor"}], "formation_energy_with_fermi_level_at_valence_band_top_eV": {"0": 1.07, "-1": 1.14}, "formation_energy_with_fermi_level_in_mid_gap_eV": 0.42, "growth_for_these_energies": {"favours_the_defect": "most", "chemical_potentials_from_elements_at_0_K_eV": {"Li": -1.92, "Cd": -1.03}, "in_equilibrium_with": ["the phases into which the crystal would decompose, in its place", "elemental Te", "solid CdTe from the Materials Project", "solid Li₂Se from the Materials Project"]}}, "structure": {"cell": {"a": 6.414}, "sites": [["Cd", "4e", 0.2409, 0.2409, 0.2409], ["Te", "3c", 0, 0.5, 0.5], ["Se", "1a", 0, 0, 0]], "relaxed_in": "r²SCAN+rVV10", "starting_structure": "an ordered model of a disordered alloy, made by putting other elements into a structure from the Materials Project or the Crystallography Open Database and relaxing it with the learned potential PET-OMat"}, "ground_state": {"method": "r²SCAN+rVV10", "program": "our DFT code", "energy_above_hull_meV_per_atom": 11, "magnetic_order": "none"}, "notes_on_the_results": {"notes": ["Aligned by the mean electrostatic potential, HSE06's valence-band top lies 0.23 eV below r²SCAN+rVV10's, and its conduction-band bottom 0.21 eV above r²SCAN+rVV10's, whose gap is 1.01 eV with the supercell's settings. These values leave out spin–orbit coupling, which narrows the ground state's gap by 0.23 eV. Unless it is said below, a deep level stays put while those edges move, so its depth changes by that edge's shift.", "The level (0/−1) is shallow: no deeper state of its hole was found by a search that began in PBEsol, and a hydrogen-like model with a calculated band mass of 0.62 free-electron masses binds it by roughly 0.077 eV.", "At a charge of −1, it has 1 Se at 2.54 Å and 3 Te at 2.74 Å, where Cd had 1 Se at 2.68 Å and 3 Te at 2.81 Å.", "These energies put the crystal 11 meV per atom above its competing phases of other formulas, which is within the functional's error, so it is taken as level with them, which narrows the chemical potentials' range or fixes them.", "With the Fermi level at the valence-band top, the formation energy is 1.82 eV at a charge of +1. By these runs that charge is never stable, and in a larger cell the defect may not keep it.", "With the Fermi level less than 0.30 eV below the conduction-band bottom its energy is below zero, so it would form until it had pushed the Fermi level back.", "Another form of this crystal is 3 meV per atom lower, so this one may be unstable to a distortion that this supercell can't hold."]}, "run_times": {"this_property": ["Our DFT code, r²SCAN single point, 2 runs (8 atoms): 7 s (32 k-points) and 11 s (128 k-points) on 4 vCPUs (AMD EPYC).", "Our DFT code, r²SCAN single point with band energies, 3 runs (8 atoms): from 4 s (32 k-points, bands at 2 k-points) to 10 s (5×5×5 k-mesh, bands at 4 k-points) on 4 vCPUs (AMD EPYC), summing to 21 s.", "Our DFT code, HSE06 single point (8 atoms, 54 k-points): 25 s on 16 vCPUs (AMD EPYC).", "Our DFT code, r²SCAN DFPT Γ-point phonons, permittivity and Born charges with their ground state (8 atoms, 5×5×5 k-mesh, 7×7×7 k-mesh for the density and further k-points of its own for the field's response): 68 s on 16 vCPUs (AMD EPYC).", "pydefect, finite-size charge corrections, 12 runs: 2 to 3 s each on 4 vCPUs (AMD EPYC), summing to 26 s.", "Its runs, timed or not, include those on the perfect crystal, and any on an element, but not those behind its hull of competing phases."]}}